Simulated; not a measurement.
{"formula": "Mg2SnSiP4", "space_group": "I-4", "property": "lattice thermal conductivity", "of": {"temperature_K": 600}, "method": {"name": "the phonons' Boltzmann equation with three-phonon, four-phonon and isotope scattering, and wave-like tunnelling between branches, on forces from r²SCAN", "program": "The DFT code, phono3py 4.13 and FourPhonon 1.3, with our own scripts for the force constants", "known_error": "In our test of r²SCAN near 300 K on 44 crystals that are bonded in three dimensions, it lay typically 13% above single crystals' measured values and 50% above polycrystals', and one in ten was off by a factor of 2."}, "notes": ["Sn and Si are ordered here on sites with like surroundings, over which a real sample may mix them at random. The conductivity is the ordered model's. Scattering by disorder is left out, so the disordered alloy's may be several times lower, above all where it mixes unlike masses.", "The conductivity is a mean over directions, for the perfect lattice as it is at 0 K, whether or not that survives to this temperature.", "The force constants were fitted to the forces in 178 randomly displaced supercells, with Born charges found by perturbation theory with r²SCAN.", "The strongest bonds set the cubic forces' share, which says little of a loosely held atom.", "The carriers' medians are weighted by the heat that each mode carries, and that of the free path needn't be the product of the other two. These medians follow whichever modes still carry the heat, so more scattering can raise them.", "Branches are counted from the lowest at each wavevector.", "The phonons' mesh has 1,210 wavevectors, and a listed mode's share of the heat is that of all its equivalent wavevectors together. The modes nearest Γ also stand for the longer waves that the mesh misses, so their shares, and those of the lowest frequencies, depend on the mesh.", "Tunnelling between branches is in the conductivity, and is left out of the shares of the heat and of the medians.", "The grains' walls are taken to scatter every phonon. The values by axis within one grain have the bulk crystal's tunnelling.", "An element's sites are numbered in the order in which the structure lists them.", "Wavevectors q are in the reciprocal axes of the conventional cell.", "The values leave out spin–orbit coupling.", "The remaining notes are on the crystal's structure and ground state.", "The gap in r²SCAN is typically 20 to 30% too narrow, by our tests."], "structure": {"cell": {"a": 5.8, "c": 10.888}, "sites": [["Mg", "2a", 0, 0, 0], ["Mg", "2c", 0, 0.5, 0.25], ["Sn", "2b", 0, 0, 0.5], ["Si", "2d", 0, 0.5, 0.75], ["P", "8g", 0.2287, 0.273, 0.8661]], "relaxed_in": "r²SCAN", "starting_structure": "a calculated one from the Open Quantum Materials Database"}, "values": {"conductivity_W_per_m_K": 7.7, "conductivity_by_axis_W_per_m_K": {"a": 7.7, "b": 7.7, "c": 7.5}, "isotopically_pure_conductivity_W_per_m_K": 7.8, "conductivity_in_100_nm_grains_W_per_m_K": 4.2, "conductivity_by_axis_within_one_100_nm_grain_W_per_m_K": {"a": 4.3, "b": 4.3, "c": 3.9}, "frequency_below_which_heat_is_carried_in_100_nm_grains_cm-1": {"50%": 70, "90%": 202}, "percent_of_heat_by_the_lowest_three_branches_in_100_nm_grains": 66, "lattice_thermal_diffusivity_mm2_per_s": 4.4, "isochoric_heat_capacity_MJ_per_m3_K": 1.74, "heat_carriers": {"median_free_path_nm": 96, "median_speed_km_per_s": 3.1, "median_lifetime_ps": 28, "percent_of_heat_capacity_that_carries_half_the_heat": 0.72}, "frequency_below_which_heat_is_carried_cm-1": {"50%": 51, "90%": 155}, "percent_of_heat_by_frequency_cm-1": {"0 to 25": 14, "25 to 50": 32, "50 to 75": 30, "75 to 100": 6, "100 to 125": 3, "125 to 150": 5, "150 to 175": 3, "175 to 200": 2, "200 to 225": 2, "over 225": 4}, "percent_of_heat_by_branch": {"1": 32, "2": 29, "3": 19, "4": 1, "5": 2, "6": 2, "7 to 24": 14}, "modes_that_carry_the_most_heat": [{"branch": 3, "at": "q = (1/11, 0, 0)", "equivalent_wavevectors": 4, "frequency_cm-1": 31, "speed_km_per_s": 5.8, "lifetime_ps": 71, "percent_of_heat": 4.1}, {"branch": 3, "at": "q = (1/11, 0, 1/5)", "equivalent_wavevectors": 8, "frequency_cm-1": 51, "speed_km_per_s": 5.9, "lifetime_ps": 34, "percent_of_heat": 3.9}, {"branch": 2, "at": "q = (1/11, 0, 0)", "equivalent_wavevectors": 4, "frequency_cm-1": 21, "speed_km_per_s": 3.9, "lifetime_ps": 130, "percent_of_heat": 3.3}, {"branch": 1, "at": "q = (1/11, 0, 0)", "equivalent_wavevectors": 4, "frequency_cm-1": 18, "speed_km_per_s": 3.4, "lifetime_ps": 140, "percent_of_heat": 2.8}, {"branch": 2, "at": "q = (1/11, 0, 1/5)", "equivalent_wavevectors": 8, "frequency_cm-1": 32, "speed_km_per_s": 3.8, "lifetime_ps": 57, "percent_of_heat": 2.7}, {"branch": 1, "at": "q = (1/11, 0, 1/5)", "equivalent_wavevectors": 8, "frequency_cm-1": 21, "speed_km_per_s": 2.6, "lifetime_ps": 110, "percent_of_heat": 2.4}, {"branch": 2, "at": "q = (1/11, 1/11, 1/5)", "equivalent_wavevectors": 8, "frequency_cm-1": 32, "speed_km_per_s": 3.1, "lifetime_ps": 69, "percent_of_heat": 2.0}, {"branch": 1, "at": "q = (1/11, 1/11, 0)", "equivalent_wavevectors": 4, "frequency_cm-1": 22, "speed_km_per_s": 2.9, "lifetime_ps": 150, "percent_of_heat": 1.9}], "heat_capacity_weighted_anharmonic_linewidth_percent_of_frequency": 1.5, "cubic_forces_at_classical_thermal_displacements_percent_of_harmonic": 24, "four_phonon_percent_of_heat_carrying_phonons_scattering": 12, "tunnelling_percent_of_conductivity": 2}, "ground_state": {"method": "r²SCAN", "program": "dft", "energy_above_hull_meV_per_atom": 4, "magnetic_order": "none"}, "notes_on_the_results": {"notes": ["The conductivity would be 14% higher without four-phonon scattering, and 1% lower in the relaxation-time approximation.", "Our own correction for the longest sound waves, which phono3py's mesh samples poorly, gives 13% of the conductivity.", "Tunnelling isn't calculated again for the mean values without four-phonon scattering, with one isotope of each element and in grains, but is held at 0.16 W/(m K).", "By the fitted force constants, the lowest optical mode at Γ is 111 cm⁻¹, moving the atoms mostly perpendicular to c, with 41% of its kinetic energy on P, 27% on Mg (23% on Mg2) and 26% on Sn; and the lowest mode of the waves that double the cell, at q = (1/2, 0, 1/2), is 70 cm⁻¹, with 58% of its kinetic energy on Sn and 29% on P.", "A separate calculation of its harmonic spectrum, by frozen waves, found no imaginary mode at its own wavevectors."]}, "run_times": {"this_property": ["Drawing of randomly displaced supercells: 1 s on 4 vCPUs (Intel Xeon).", "r²SCAN single point, 100 runs: from 6 s (32 atoms, 12 k-points) to 16 s (40 atoms, 16 k-points) on 16 vCPUs (AMD EPYC), summing to 15 min.", "r²SCAN single point, 82 runs: from 7 s (24 atoms, 9 k-points) to 21 s (40 atoms, 6 k-points) on 4 vCPUs (AMD EPYC), summing to 18 min.", "r²SCAN DFPT permittivity and Born charges with their ground state (8 atoms, 75 k-points, further k-points of its own for the field's response): 15 s on 16 vCPUs (AMD EPYC).", "phono3py and FourPhonon, phonon Boltzmann transport with three-phonon scattering and randomly sampled four-phonon processes, after a fit of force constants to given forces (8 atoms, 1,210 three-phonon q-points): 2.4 min on 16 vCPUs (AMD EPYC).", "Together these used 5.9 vCPU-hours."]}}